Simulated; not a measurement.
{"formula": "PuRh3B2", "space_group": "P6/mmm", "property": "magnetic ground state among collinear orders", "method": {"name": "r²SCAN", "program": "dft", "known_error": "On compounds of Ce, Yb and the actinides in our tests, it told rightly whether a magnet has a net moment or is an antiferromagnet in 29 of 41, and gave moments to 30 of 43 that have no magnetic order."}, "notes": ["The moments are spins alone, and a site's is that within a sphere whose radius is about 0.4 of its atom's shortest bond.", "The values with spin–orbit coupling rest on a further run, with no atom moved and the spins started along c. All the others leave it out.", "A partly filled 5f shell has several states in r²SCAN, and a calculation can end in one that is up to 0.1 eV per atom above the lowest, with another gap and another ranking of the magnetic orders. In our tests, r²SCAN's volumes for metals with moments on plutonium ran from 6% too small to 10% too large.", "The moments on plutonium are the spins alone, without the orbital moment, which opposes the spin and is usually as large or larger. The real moments on plutonium, and their order, may be quite different, and in many such metals they vanish. With five 5f electrons plutonium's real moment is about 1 μB at most, and with six it is zero, so a larger spin here doesn't mean a larger real moment.", "DFT can miss strong correlation in the 5f bands of plutonium, so the real states at the Fermi level may be quite different.", "r²SCAN can give a metal moments that are too large, or that the real one lacks, and can choose the wrong order."], "caution": "Some of these results are doubtful; see the notes after them.", "structure": {"cell": {"a": 5.626, "c": 2.889}, "sites": [["Pu", "1a", 0, 0, 0], ["Rh", "3g", 0.5, 0, 0.5], ["B", "2c", "1/3", "2/3", 0]], "relaxed_in": "r²SCAN", "starting_structure": "a calculated one from the Materials Project"}, "values": {"magnetic_order": "antiferromagnetic", "kind_of_order_is_decided_in_this_method": true, "net_moment_μB_per_formula_unit": 0.0, "site_moments_μB": {"Pu": [4.98, -4.98]}, "with_spin_orbit": {"sizes_of_spin_moments_μB": {"Pu": 4.74}}, "without_it_on_the_same_k_points": {"sizes_of_spin_moments_μB": {"Pu": 4.97}}, "list_of_orders": [{"order": "parallel spins", "energy_meV_per_magnetic_atom": 0}, {"order": "the ground state's order (spins opposed in none of the Pu–Pu pairs at 2.89 Å and 2/3 at 5.63 Å)", "energy_meV_per_magnetic_atom": 77}, {"order": "spins opposed in none of the Pu–Pu pairs at 2.89 Å and 1/3 at 5.63 Å", "energy_meV_per_magnetic_atom": 77}, {"order": "spins opposed in half of the Pu–Pu pairs at 2.89 Å and 2/3 at 5.63 Å", "energy_meV_per_magnetic_atom": 207}, {"order": "spins opposed in all of the Pu–Pu pairs at 2.89 Å and 2/3 at 5.63 Å", "energy_meV_per_magnetic_atom": 228}]}, "ground_state": {"method": "r²SCAN", "program": "dft", "energy_above_hull_meV_per_atom": 0}, "notes_on_the_results": {"notes": ["By their coarse meshes of k-points, the list's energies can be several meV off.", "Spins are parallel out to 2.89 Å, and opposed in 2/3 of the Pu–Pu pairs at 5.63 Å and in none at 5.78 Å. The spins form alternating (100) layers, 4.9 Å apart.", "This is the lowest state found from seven collinear starts. The list's distances and energies, per Pu, are from rougher runs with fewer k-points, on the structure relaxed from parallel spins. With the two compared states relaxed and with the full k-points, this state lies 14.3 meV per Pu below parallel spins. The list leaves out further states, from +290 up.", "Spin–orbit coupling takes the ground state's density of states at the Fermi level from 0.43 to 0.77 per eV per atom. So large a change may come from a sharp peak, and is then unreliable."]}}